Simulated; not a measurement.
{"formula": "AgBS2O8", "space_group": "P4/ncc", "property": "spin–orbit splittings at the band edges", "method": {"name": "r²SCAN with spin–orbit coupling", "program": "dft", "known_error": "In our tests on 11 semiconductors with no atom heavier than tellurium, r²SCAN's split-off energies were typically 5% under the measured ones (in Carrier and Wei, arXiv:cond-mat/0403409), while its gaps are usually too narrow, and its spin splittings have had only one test against measurement (Sakano et al., arXiv:1205.3005)."}, "notes": ["The bands, and so the gap, were made self-consistent with spin–orbit coupling, with no atom moved.", "The crystal has an inversion, which with time reversal keeps every level twofold, so no band's spins are split.", "Coordinates of k are in the reciprocal axes of the conventional cell.", "The remaining notes are on the crystal's structure and ground state.", "r²SCAN puts Cu's and Ag's filled d levels too high, so such a compound's gap is typically 0.8 to 1.5 eV too narrow, and can close."], "structure": {"origin_choice": 2, "cell": {"a": 8.68, "c": 7.298}, "sites": [["Ag", "4c", 0.25, 0.25, 0.0749], ["B", "4b", 0.75, 0.25, 0], ["S", "8f", 0.0875, 0.9125, 0.25], ["O", "16g", 0.0616, 0.115, 0.8277], ["O", "16g", 0.1122, 0.7176, 0.8908]], "relaxed_in": "r²SCAN", "starting_structure": "a calculated one from the Open Quantum Materials Database"}, "values": {"r²SCAN_gap_without_the_coupling_eV": 4.23, "r²SCAN_gap_with_the_coupling_eV": 4.08, "valence_top_at": "near k = (0, 0, 0.29)", "conduction_bottom_at": "Γ", "valence_spin_splitting_meV": 0, "valence_spin_splitting_coefficient_α_eV_Å": 0, "conduction_spin_splitting_meV": 0, "conduction_spin_splitting_coefficient_α_eV_Å": 0}, "ground_state": {"method": "r²SCAN", "program": "dft", "energy_above_hull_meV_per_atom": 0, "magnetic_order": "none"}, "notes_on_the_results": {"notes": ["Without the coupling, neither edge is a threefold level that lies clear of the other bands, so no split-off energy is given."]}, "run_times": {"this_property": ["r²SCAN+SOC single point with band energies (48 atoms, 16 k-points, with a search for the band edges over many further k-points): 30 s on 16 vCPUs (AMD EPYC)."]}}